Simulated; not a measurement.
{"formula": "Ba2In2Bi2Sb", "space_group": "C2/m", "property": "Bader charges", "method": {"name": "r²SCAN+rVV10, with Bader's analysis of the density", "program": "our DFT code", "known_error": "In our tests on over 100 crystals, our DFT code's and VASP's mean charges of an element differed by 0.01 e in the median, and by about 0.3 e at most, in perchlorates, where our DFT code's match a calculation with all the electrons."}, "notes": ["A Bader charge is not an oxidation state: in a salt it's usually smaller, and in an alloy it also counts how the atoms share the space.", "Our own script averages the atoms' charges, and gives any maximum of the density on a bond between two like atoms of a non-metal or metalloid to those atoms.", "Electrons between the atoms, as in an electride, count as an atom's unless the density has a maximum there.", "The values leave out spin–orbit coupling."], "structure": {"cell": {"a": 13.439, "b": 4.407, "c": 8.847, "beta": 110.21}, "sites": [["Ba", "4i", 0.4907, 0, 0.7114], ["In", "4i", 0.2248, 0, 0.1083], ["Bi", "4i", 0.2106, 0, 0.6127], ["Sb", "2a", 0, 0, 0]], "relaxed_in": "r²SCAN+rVV10", "starting_structure": "a calculated one from the Alexandria database"}, "values": {"mean_charges_e": {"Ba": 1.22, "In": 0.11, "Bi": -0.71, "Sb": -1.26}, "mean_basin_volumes_Å3": {"Ba": 30.0, "In": 28.9, "Bi": 43.0, "Sb": 42.0}}, "ground_state": {"method": "r²SCAN+rVV10", "program": "our DFT code", "energy_above_hull_meV_per_atom": 122, "magnetic_order": "none"}, "run_times": {"this_property": ["Our DFT code, r²SCAN+rVV10 single point with Bader charges (7 atoms, 432 k-points): 20 s on 16 vCPUs (Intel Xeon)."]}}